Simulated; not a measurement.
{"title": "Selective deposition: Al(iBu)₃ [triisobutylaluminium] on a layer of the inhibitor SiMe₃(NMe₂) [(dimethylamino)trimethylsilane] on bare W(110)", "layer": {"each_molecule_binds_by": "SiMe₃(NMe₂) → SiC₅H₁₄N* + ½ H₂", "molecules_in_the_full_cell": 3, "molecules_per_nm2": 2.0, "note": "The layer is taken as given here, whether or not it would form and last at a process's temperature."}, "notation": "A star marks what is bound to the surface, and an inhibitor's group is written as its formula in square brackets.", "series": [{"series": "Selective deposition: Al(iBu)₃ [triisobutylaluminium] on a layer of SiMe₃(NMe₂) [(dimethylamino)trimethylsilane] on each surface", "what_changes": "the surface"}, {"series": "Selective deposition: each precursor on a layer of SiMe₃(NMe₂) [(dimethylamino)trimethylsilane] on bare W(110)", "what_changes": "the precursor"}, {"series": "Selective deposition: Al(iBu)₃ [triisobutylaluminium] on a layer of each inhibitor on bare W(110)", "what_changes": "the inhibitor"}], "method": {"slab": "The slab was cut from the bulk crystal, with 4 atomic layers. The lowest 2 are held at the bulk's places. Its pattern was then repeated in a wider cell. Learned potentials proposed the layer's packing. For this record DFT relaxed all but the 42 held atoms of the slab's 147 (W₈₄Si₃C₁₅H₄₂N₃), in a periodic cell of 12.94 by 12.94 Å at 118° (1.48 nm²) that is 30 Å high. Those atoms and that height are the full layer's.", "dft": "Plane-wave PAW DFT, with a cutoff of 510 eV (around which the plane waves fade out), a 2×2 mesh of k-points shifted from Γ by 0.5 and 0.5 of a step, Gaussian smearing of 0.2 eV and a dipole correction. Each gas is one molecule in a box, at the same cutoff. Structures were converged on r²SCAN+rVV10's own forces, to 0.05 eV/Å, or at worst 0.1, unless a doubt says otherwise, by our optimiser, in which a learned potential only chooses the next point. Each energy is then a single point with a search for lower electronic states, magnetic ones included. The values in optB88-vdW and rev-vdW-DF2 are such single points on r²SCAN+rVV10's structures, and not those methods' own minima or saddles.", "search": "The structures were proposed by the potential PET-MAD (PET-MAD-S 1.6, learned from r²SCAN without spin), with D3(BJ) added. For binding, the whole precursor was dropped on the layer from up to 32 starts, and the lowest were briefly annealed with the layer. A reaction's own start counts as bound too, unless the potential's way in to it has a hump that would hinder it. A lower start behind such a hump is noted, or listed as a reaction if it binds by over 1.8 eV. Each search's energies count from the lowest, in DFT, of a few forms of the layer alone, among them any lower one that it had itself made. These reactions were searched, unless a note says otherwise: the sort that is fastest on the clean face and up to two others, at the roomiest places that the layer leaves, and the likeliest of a few sorts of attack on the inhibitor. For each, the precursor was lowered into the layer from up to 32 starts, held with its bonds half made, and annealed. The lowest structures were climbed to saddles, or scanned along those bonds. Where the top was low, the precursor was also drawn back out by stages, to look for a higher point on its way in. DFT then converged the best path's top and its products, but didn't follow the path between them. A saddle has a negative curvature in DFT along the reacting bonds, and may have soft unstable motions besides. Where none was reached, the top is a structure that springs held, without the springs' energy, which can lie above or below the true saddle. Where the way in has a top too, the values are for the one whose free energy at 500 K is estimated to be higher, and each rate takes whichever is higher by its own method and temperature. A second learned potential also annealed some of the best structures, and its structure is used where DFT found that clearly lower. A lower pose or path, or another reaction altogether, may exist.", "states": "All of these are r²SCAN+rVV10's, unless a key names another method. An atom's number is its place in the cell, and a bonded neighbour is any atom within about 1.3 times the sum of the covalent radii, which at a saddle can be a mere contact. Energies count from the surface before the step, with any arriving gas far away. Bader's charges are left out where their basins were doubtful, and on a slab with covalent bonds between like atoms, where their signs can mislead. Löwdin's are on another scale, and are too positive by the electrons that their orbitals miss, as their mean shows. The dipole is the whole cell's, and is positive where its positive end is on top. The room above a site is the mean distance to the inhibitors' nearest heavy atom from points 1.5, 3 and 4.5 Å above it, each counted up to 6 Å. Positions are those of the precursor and the atoms that hold it, with the vacuum along +z.", "rates": "Rates are by transition-state theory, from each named method's energies on r²SCAN+rVV10's structures, with a value for each temperature. The spread is the range of the methods' logarithms. rev-vdW-DF2 and optB88-vdW are close kin, so their agreement shows little. Gases are ideal, with their translation, rigid rotation, symmetry number and spin. Estimated vibrations come from a rule of ours, which turns a gas's rigid motions into soft vibrations and is fitted to calculated ones, so their prefactors are only typical ones. On 919 calculated states, most of them outside that fit, it misses the free energy's thermal part by 12% on average (about 13-fold in a rate at 280 °C), and by far more with bulky ligands, so it's shifted to match a like calculated state where there is one. For a bulky precursor that is bonded or reacting on an insulator's layer, that shift instead comes from fits of ours to how tightly its structure is held, made on about 4,000 calculated states. With each face left out in turn, they miss those states' thermal part by 5% on average (about threefold in a rate at 250 °C). They're less sure in the most crowded states, and at a top that is no saddle. On a conductor's layer the same fits are used, and are less sure, since they were made on insulators. They're corrected there by half of their mean miss on the clean face, for that precursor or else for others. Every site is taken to cover 0.2 nm², to match the calculated one, to ignore its neighbours and to trap each molecule that strikes it while it's empty. Desorption follows from that by detailed balance. “At once” marks a constant over kT/h, about 10¹³ s⁻¹, where this theory fails and no spread is given. A reaction's rate is how fast an unreacted site is converted for good, if that were its only reaction. A product can fall back until its by-product leaves, or until a further step uses it up, which is assumed to take a second. Only the time that a site spends unreacted is counted, so a rate can exceed that step's. An H atom that splits off an arriving molecule on a metal is assumed not to return. The rate includes the wait for a molecule, so it can't exceed the collisions, and methods that all reach that limit may still differ on the barrier. Tunnelling, other conformers and a weakly bound molecule's free gliding are left out, so the spread isn't the whole error. These are single steps on an ideal face, and not rates of growth."}, "known_errors": ["This method's transition states missed our check against measurements: r²SCAN+rVV10 put 18 of 19, mostly of small molecules on silicon and metals, lower against the gas than experiments do, and was off by 0.38 eV on average (76% of their mean size, or 3.7 decades in a rate at 250 °C), and rev-vdW-DF2 by 0.30 eV (59%). A second check judged r²SCAN+rVV10's mean errors by pass marks that we fixed beforehand. Its measurements are mostly of small molecules, and its desorptions mostly of weakly bound ones, near 200 K. The 55 free-energy barriers to desorption from metals were 22% off, mostly too high, which passes, but is no better than guessing one value for all (rev-vdW-DF2 was 30% off, mostly too low, and misses). Without Au and Ag r²SCAN+rVV10's error is 32%, which would miss. The 31 on bare oxides and graphite were 18% off, which passes (rev-vdW-DF2 was 29% off, and misses). The 20 prefactors of desorption were 1.5 decades off, mostly too high, which only just passes, but is no better than guessing one value for all. The 16 free-energy barriers to a first reaction on metals were 26% off, mostly too low, which misses (rev-vdW-DF2 was 26% off, mostly too low, and misses). The 14 free-energy barriers to a layer's decomposition on metals were 51% off, mostly too high, which misses, and is no better than guessing one value for all (rev-vdW-DF2 was 50% off, and misses). The worst was four times too high, in a perfect layer that left its fragments no free site, and 3 more layers gave no value. The 10 chances that a precursor reacts at a collision were 4.2 decades off, too high in 8, which misses, and is no better than guessing one value for all (rev-vdW-DF2 was 4.0 decades off, too high in 8, and misses). About half of those references are our estimates from the dose that saturates a face, whereas the calculation is for its best site. The 12 chances that H₂ or CH₄ reacts at a collision with a metal were 1.6 decades off, too high in 12, which passes (rev-vdW-DF2 was 1.0 decades off, too high in 10, and passes). The 43 full layers' densities were 27% off, which misses. On metals the outcome was right for 42 of 43 molecules that react on heating, and 18 of 27 that leave whole, which misses. Another 5 of its slowest cases hadn't ended. No rate was checked for a precursor of Mo, Ru or Hf, on a native oxide, or for any precursor on a layer.", "The layer is one packing in a small periodic cell, on an ideal slab, and a missing molecule repeats in every cell. A real layer has a range of gaps, and boundaries and dirt, and can spread aside to make room. A co-reactant can also change it, as by hydrolysing a silane's remaining ligands. So these numbers don't say whether a real film grows. No barrier in a layer has been checked against a measurement.", "Forty cases on layers were searched again, from another seed and with twice the effort. In r²SCAN+rVV10, 76 bound states moved by 0.06 eV on average (5% of the binding), and three were lower by 0.2 to 0.9 eV. 126 reactions' tops moved by 0.15 eV (13% of their mean distance from the gas's level): 12 were lower by 0.2 to 1.3 eV, and 14 higher by 0.2 to 1.0. So the fastest rate at 250 °C moved over a hundredfold on 17 of 75 faces. Both searches share their potentials and their rules for sites, and can miss the same path.", "Outside the rates, energies are electronic ones, extrapolated to no smearing, with no zero-point, thermal or entropy terms and no spin–orbit coupling. They hold for this slab and coverage, and the slab's size wasn't varied for this case.", "These are calculated steps on ideal slabs, and no forecast of whether or where a film grows, even where the methods agree. A rule that we built on such steps called 22 of 50 published cases of selective deposition rightly (44%), where always saying “no selectivity” gets 25."], "on_the_full_layer": {"the_layer_alone": {"room_above_the_roomiest_site_Å": 2.4, "work_function_eV": 2.84, "dipole_e_Å": 1.8}, "binding": {"value": {"quantity": "adsorption energy of the whole precursor, which is negative where it binds", "eV": {"r²SCAN+rVV10": -0.84, "optB88-vdW": -1.05, "rev-vdW-DF2": -0.73}, "agreement": "The slab's 3 methods with dispersion agree on the sign, and span 0.32 eV, or 38% of r²SCAN+rVV10's value."}, "held_by": "no bond or hydrogen bond, going by distances", "shortest_distances_Å": {"its Al to an inhibitor's C": 2.63}, "height_of_its_Al_above_the_undisturbed_layer's_highest_heavy_atom_Å": 1.9, "bader_charge_of_the_bound_molecule_e": -0.01}, "reactions": [{"sort": "scission of its Al–iBu bond", "equation": "Al(iBu)₃ → Al(iBu)₂* + iBu*"}, {"sort": "scission of one of its C–H bonds", "equation": "Al(iBu)₃ → C₁₂H₂₆Al* + H*, by C–H scission", "outcome": "DFT converged a saddle, which in the learned potential leads from the whole precursor to the products.", "doubts": ["Some of these results are doubtful; see the notes after them."], "values": [{"quantity": "energy of the saddle, from the layer and the gas apart", "eV": {"r²SCAN+rVV10": 0.76, "optB88-vdW": 0.57, "rev-vdW-DF2": 0.88}, "agreement": "The slab's 3 methods with dispersion agree on the sign, and span 0.31 eV, or 41% of r²SCAN+rVV10's value."}, {"quantity": "barrier, from the bound precursor to the saddle", "eV": {"r²SCAN+rVV10": 1.6, "optB88-vdW": 1.63, "rev-vdW-DF2": 1.61}, "agreement": "The slab's 3 methods with dispersion span 0.03 eV, or 2% of r²SCAN+rVV10's value."}, {"quantity": "that top less the same reaction's on the clean face, each from its own reactants apart, in its own cell and at its own best site, which needn't be the same one", "eV": {"r²SCAN+rVV10": 3.45, "optB88-vdW": 2.66, "rev-vdW-DF2": 3.08}, "agreement": "The slab's 3 methods with dispersion agree on the sign, and span 0.79 eV, or 23% of r²SCAN+rVV10's value."}, {"quantity": "reaction energy with all the products on the surface, from the layer and the gas apart", "eV": {"r²SCAN+rVV10": -0.3, "optB88-vdW": -0.41, "rev-vdW-DF2": -0.07}, "agreement": "The slab's 3 methods with dispersion agree on the sign, and span 0.34 eV, or 113% of r²SCAN+rVV10's value."}], "states": [{"state": "the reaction's top", "energy_eV": 0.76, "lengths_Å": {"C149–H153": 1.49, "H153–W65": 2.12, "C149–W64": 2.46}, "height_of_its_Al_above_the_undisturbed_layer's_highest_heavy_atom_Å": 0.8, "bonded_neighbours_Å": {"W64": "H153 1.81, C149 2.46, 10 W at 2.72 to 3.24", "W65": "H153 2.12, 10 W at 2.64 to 3.17", "C149": "H155 1.09, H154 1.09, C150 1.53, W64 2.46", "H153": "W64 1.81, W65 2.12"}, "bader_charges_e": {"W64": 0.26, "W65": 0.02, "C149": -0.22, "H153": -0.18}, "work_function_eV": 2.89, "dipole_e_Å": 1.77}, {"state": "the products on the surface", "energy_eV": -0.3, "lengths_Å": {"C149–H153": 2.45, "H153–W65": 1.87, "C149–W64": 2.27}, "height_of_its_Al_above_the_undisturbed_layer's_highest_heavy_atom_Å": 0.8, "bonded_neighbours_Å": {"W64": "H153 1.97, C149 2.27, 10 W at 2.68 to 3.33", "W65": "H153 1.87, 10 W at 2.64 to 3.17", "C149": "H155 1.10, H154 1.10, C150 1.54, W64 2.27", "H153": "W65 1.87, W82 1.96, W64 1.97"}, "bader_charges_e": {"W64": 0.47, "W65": 0.11, "C149": -0.33, "H153": -0.48}, "work_function_eV": 3.26, "dipole_e_Å": 1.46}], "positions_Å": {"the reaction's top": "W64 2.29 3.83 12.80; W65 2.11 6.56 12.60; Al148 4.02 5.10 18.26; C149 2.29 4.20 15.23; C150 1.69 5.28 16.14; C151 0.17 5.24 16.12; C152 2.17 5.24 17.61; H153 1.90 5.06 14.08; H154 3.37 4.11 15.39; H155 1.81 3.25 15.42; H156 2.00 6.24 15.73; H157 -0.24 5.42 15.12; H158 -0.23 6.00 16.79; H159 -0.20 4.26 16.45; H160 1.65 4.42 18.13; H161 1.76 6.15 18.09; C162 6.52 1.87 19.78; C163 5.77 3.20 19.77; C164 4.98 3.37 21.07; C165 4.83 3.33 18.56; H166 7.14 1.76 18.89; H167 7.17 1.78 20.65; H168 5.81 1.04 19.80; H169 6.52 4.00 19.73; H170 5.62 3.31 21.95; H171 4.47 4.34 21.10; H172 4.21 2.60 21.15; H173 4.03 2.59 18.66; H174 5.37 3.02 17.65; C175 3.29 7.03 20.90; C176 3.92 7.71 19.69; C177 4.63 8.99 20.10; C178 4.86 6.76 18.94; H179 2.61 7.70 21.44; H180 2.71 6.14 20.62; H181 4.07 6.71 21.61; H182 3.10 7.99 19.01; H183 5.06 9.50 19.24; H184 3.95 9.70 20.60; H185 5.44 8.77 20.80; H186 5.30 7.30 18.09; H187 5.72 6.52 19.59"}, "notes_on_the_results": {"doubts": ["The search moved inhibitors by up to 2.6 Å across the face, and the energies include that. No barrier to those moves was calculated, so the layer may block more than this shows."]}}, {"sort": "an attack at the N that anchors the inhibitor, with a ligand going to the face's W", "equation": "[C₅H₁₄NSi]* + Al(iBu)₃ → iBu* + [C₅H₁₄NSi]Al(iBu)₂*", "outcome": "DFT converged a saddle, which in the learned potential leads from the whole precursor to the products. On the way in between the inhibitors, the potential found no hump that lay above both its own top of the reaction and a level 1.1 eV under the gas.", "values": [{"quantity": "energy of the saddle, from the layer and the gas apart", "eV": {"r²SCAN+rVV10": 1.91, "optB88-vdW": 1.8, "rev-vdW-DF2": 2.05}, "agreement": "The slab's 3 methods with dispersion agree on the sign, and span 0.25 eV, or 13% of r²SCAN+rVV10's value."}, {"quantity": "barrier, from the bound precursor to the saddle", "eV": {"r²SCAN+rVV10": 2.75, "optB88-vdW": 2.85, "rev-vdW-DF2": 2.78}, "agreement": "The slab's 3 methods with dispersion span 0.10 eV, or 4% of r²SCAN+rVV10's value."}, {"quantity": "reaction energy with all the products on the surface, from the layer and the gas apart", "eV": {"r²SCAN+rVV10": 0.57, "optB88-vdW": 0.55, "rev-vdW-DF2": 0.76}, "agreement": "The slab's 3 methods with dispersion agree on the sign, and span 0.21 eV, or 37% of r²SCAN+rVV10's value."}], "states": [{"state": "the reaction's top", "energy_eV": 1.91, "lengths_Å": {"Al148–N98": 1.98, "Al148–C152": 2.87, "C152–W65": 2.68}, "height_of_its_Al_above_the_undisturbed_layer's_highest_heavy_atom_Å": 0.2, "bonded_neighbours_Å": {"W65": "C152 2.68, 10 W at 2.70 to 3.30", "N98": "C97 1.50, C99 1.51, Si85 1.84, Al148 1.98", "Al148": "N98 1.98, C178 1.98, C165 1.98", "C152": "H161 1.09, H160 1.09, C150 1.51, W65 2.68"}, "bader_charges_e": {"W65": 0.17, "N98": -1.59, "Al148": 2.26, "C152": -0.44}, "work_function_eV": 2.63, "dipole_e_Å": 1.98}, {"state": "the products on the surface", "energy_eV": 0.57, "lengths_Å": {"Al148–N98": 1.94, "Al148–C152": 6.0, "C152–W65": 2.25}, "height_of_its_Al_above_the_undisturbed_layer's_highest_heavy_atom_Å": 1.5, "bonded_neighbours_Å": {"W65": "C152 2.25, 10 W at 2.69 to 3.17", "N98": "C99 1.49, C97 1.49, Si85 1.87, Al148 1.94", "Al148": "N98 1.94, C178 1.96, C165 1.96, C93 2.40", "C152": "H160 1.12, H161 1.14, C150 1.56, W65 2.25, W70 2.61, W71 2.67"}, "bader_charges_e": {"W65": 0.25, "N98": -1.63, "Al148": 2.38, "C152": -0.42}, "work_function_eV": 1.9, "dipole_e_Å": 2.57}]}], "rates": {"celsius": [150, 250, 350], "gas_pressure_Pa": 10, "log10_collisions_with_a_site_per_second": [4.3, 4.2, 4.2], "the_whole_molecule": {"vibrations": "estimated", "entropy_of_adsorption_J_per_mol_K_at_250_C_and_1_bar": -219, "desorption": {"log10_prefactor_per_second_at_250_C": 19.4, "arrhenius_activation_energy_eV_at_250_C": {"r²SCAN+rVV10": 0.73, "optB88-vdW": 0.94}, "log10_rate_constant_per_second": {"r²SCAN+rVV10": [10.7, 12.4, "at once"], "rev-vdW-DF2": [12.1, "at once", "at once"], "optB88-vdW": [8.2, 10.4, 11.8], "spread": [3.9, null, null]}}, "log10_share_of_sites_taken_if_it_did_not_react": {"r²SCAN+rVV10": [-6.5, -8.2, -9.4], "rev-vdW-DF2": [-7.8, -9.3, -10.3], "optB88-vdW": [-4.0, -6.2, -7.6], "spread": [3.8, 3.1, 2.7]}}, "reactions": [{"equation": "Al(iBu)₃ → Al(iBu)₂* + iBu*"}, {"equation": "Al(iBu)₃ → C₁₂H₂₆Al* + H*, by C–H scission", "note": "By r²SCAN+rVV10 at 150 °C its H could return within a second, so its rate holds only if that H is carried off.", "vibrations": "estimated", "over_its_transition_state_from_the_bound_molecule": {"log10_prefactor_per_second_at_250_C": 11.3, "arrhenius_activation_energy_eV_at_250_C": {"r²SCAN+rVV10": 1.4, "rev-vdW-DF2": 1.42, "optB88-vdW": 1.43}, "log10_rate_constant_per_second": {"r²SCAN+rVV10": [-5.4, -2.2, 0.0], "rev-vdW-DF2": [-5.6, -2.3, -0.1], "optB88-vdW": [-5.7, -2.5, -0.3], "spread": [0.3, 0.3, 0.3]}}, "log10_reverse_rate_constant_per_second": {"r²SCAN+rVV10": [0.7, 3.0, 4.6], "rev-vdW-DF2": [2.0, 4.0, 5.5], "optB88-vdW": [1.5, 3.7, 5.2], "spread": [1.3, 1.0, 0.9]}, "log10_chance_that_a_colliding_molecule_reacts_before_it_leaves": {"r²SCAN+rVV10": [-16.1, -14.6, -13.6], "rev-vdW-DF2": [-17.6, -15.9, -14.6], "optB88-vdW": [-13.9, -12.9, -12.1], "spread": [3.7, 3.0, 2.5]}, "log10_rate_per_site_per_second_if_it_were_the_only_reaction": {"r²SCAN+rVV10": [-11.9, -10.4, -9.4], "rev-vdW-DF2": [-13.4, -11.6, -10.4], "optB88-vdW": [-9.7, -8.6, -7.9], "spread": [3.7, 3.0, 2.5]}}, {"equation": "[C₅H₁₄NSi]* + Al(iBu)₃ → iBu* + [C₅H₁₄NSi]Al(iBu)₂*, where the inhibitor's group is in square brackets", "note": "By r²SCAN+rVV10 at 350 °C its product mostly falls back, so its rate rests on the assumed further step, and would be higher if that is quicker.", "vibrations": "estimated", "over_its_transition_state_from_the_bound_molecule": {"log10_prefactor_per_second_at_250_C": 10.5, "log10_rate_constant_per_second": {"r²SCAN+rVV10": [-21.3, -15.2, -11.1], "rev-vdW-DF2": [-21.7, -15.5, -11.4], "optB88-vdW": [-22.5, -16.2, -11.9], "spread": [1.2, 1.0, 0.8]}}, "log10_rate_per_site_per_second_if_it_were_the_only_reaction": {"r²SCAN+rVV10": [-27.8, -23.7, -22.4], "rev-vdW-DF2": [-29.5, -25.3, -23.9], "optB88-vdW": [-26.5, -23.2, -22.2], "spread": [3.0, 2.1, 1.7]}}]}}, "on_the_layer_with_one_molecule_missing": {"the_layer_alone": {"room_above_the_roomiest_site_Å": 4.3, "loewdin_charges_e": {"mean of all atoms": 0.1}, "work_function_eV": 3.25, "dipole_e_Å": 1.46}, "binding": {"value": {"quantity": "adsorption energy of the whole precursor, which is negative where it binds", "eV": {"r²SCAN+rVV10": -2.02, "optB88-vdW": -1.88, "rev-vdW-DF2": -1.67}, "agreement": "The slab's 3 methods with dispersion agree on the sign, and span 0.35 eV, or 17% of r²SCAN+rVV10's value."}, "held_by": "bonding of its Al to the face's W and bonding of its C to the face's W", "shortest_distances_Å": {"its Al to the face's W": 2.75}, "height_of_its_Al_above_the_undisturbed_layer's_highest_heavy_atom_Å": -2.5}, "reactions": [{"sort": "scission of its Al–iBu bond", "equation": "Al(iBu)₃ → Al(iBu)₂* + iBu*"}, {"sort": "the reaction of a pose as DFT relaxed it", "equation": "Al(iBu)₃ → its products* (Al–C parted)", "outcome": "A pose that the learned potential had reached from the gas, with springs keeping the precursor whole, reacted as DFT relaxed it. No barrier before that pose was searched for.", "values": [{"quantity": "reaction energy with all the products on the surface, from the layer and the gas apart", "eV": {"r²SCAN+rVV10": -1.78, "optB88-vdW": -1.45, "rev-vdW-DF2": -1.32}, "agreement": "The slab's 3 methods with dispersion agree on the sign, and span 0.46 eV, or 26% of r²SCAN+rVV10's value."}], "states": [{"state": "the products on the surface", "energy_eV": -1.78, "height_of_its_Al_above_the_undisturbed_layer's_highest_heavy_atom_Å": -2.5, "bonded_neighbours_Å": {"Al127": "H139 2.00, C157 2.02, C144 2.07, C131 2.44, W64 2.77, W81 2.80, W82 2.80"}, "bader_charges_e": {"Al127": 1.82}, "loewdin_charges_e": {"Al127": 0.28, "mean of all atoms": 0.08}, "work_function_eV": 3.15, "dipole_e_Å": 1.55}]}], "not_searched": ["No further reaction was searched, since in the learned potential the precursor reacts freely with the face itself."], "rates": {"celsius": [150, 250, 350], "gas_pressure_Pa": 10, "log10_collisions_with_a_site_per_second": [4.3, 4.2, 4.2], "the_whole_molecule": {"vibrations": "estimated", "entropy_of_adsorption_J_per_mol_K_at_250_C_and_1_bar": -277, "desorption": {"log10_prefactor_per_second_at_250_C": 22.5, "arrhenius_activation_energy_eV_at_250_C": {"r²SCAN+rVV10": 1.96, "rev-vdW-DF2": 1.61, "optB88-vdW": 1.82}, "log10_rate_constant_per_second": {"r²SCAN+rVV10": [-0.9, 3.6, 6.6], "rev-vdW-DF2": [3.2, 6.9, 9.4], "optB88-vdW": [0.8, 4.9, 7.7], "spread": [4.1, 3.3, 2.8]}}, "log10_share_of_sites_taken_if_it_did_not_react": {"r²SCAN+rVV10": [0.0, -0.1, -2.4], "rev-vdW-DF2": [0.0, -2.7, -5.2], "optB88-vdW": [0.0, -0.8, -3.6], "spread": [0.0, 2.6, 2.8]}}, "reactions": [{"equation": "Al(iBu)₃ → Al(iBu)₂* + iBu*"}, {"equation": "Al(iBu)₃ → its products* (Al–C parted)", "note": "No barrier was found on the path to its product. By r²SCAN+rVV10 at 150 °C its product mostly falls back, so its rate rests on the assumed further step, and would be higher if that is quicker.", "vibrations": "estimated", "log10_rate_per_site_per_second_if_it_were_the_only_reaction": {"r²SCAN+rVV10": [-3.1, -2.7, -4.7], "rev-vdW-DF2": [-4.4, -6.3, -8.3], "optB88-vdW": [-5.3, -5.1, -7.3], "spread": [2.2, 3.6, 3.6]}}]}}, "run_times": ["annealing of the layer with the learned potential PET-MAD and D3(BJ), 2 runs (126 to 147 atoms): 424 to 437 s each on 16 vCPUs (AMD EPYC).", "search for the precursor's poses on the layer with the learned potential PET-MAD and D3(BJ), 2 runs (166 to 187 atoms): 677 to 1,043 s each on 16 vCPUs (AMD EPYC, Intel Xeon).", "search for the precursor's reaction in the layer with the learned potential PET-MAD and D3(BJ), 4 runs (166 to 187 atoms): 3,312 to 3,983 s each on 16 vCPUs (AMD EPYC, Intel Xeon).", "r²SCAN+rVV10 relaxation of a molecule in the DFT code, with the learned potential PET-MAD choosing the steps (40 atoms): 83 s on 16 vCPUs (AMD EPYC).", "r²SCAN+rVV10 single point of a molecule in the DFT code, with a search for lower electronic states (40 atoms): 36 s on 16 vCPUs (AMD EPYC).", "r²SCAN+rVV10 relaxation, with the learned potential PET-MAD choosing the steps, 17 runs (126 to 187 atoms): 56 to 557 s each on 16 vCPUs (AMD EPYC, Intel Xeon).", "anneals by molecular dynamics, and relaxations with a learned potential, and not DFT, 10 runs (166 to 187 atoms): 148 to 221 s each on one shared H100.", "r²SCAN+rVV10 single point, with a search for lower electronic states, 13 runs (126 to 187 atoms): 780 to 3,626 s each on 16 vCPUs (AMD EPYC, Intel Xeon).", "r²SCAN+rVV10 search for a saddle in the DFT code, with the learned potential PET-MAD choosing the steps, 8 runs (166 to 187 atoms): 381 to 3,774 s each on 16 vCPUs (AMD EPYC, Intel Xeon).", "rev-vdW-DF2 single point, with a search for lower electronic states, 13 runs (126 to 187 atoms): 439 to 1,611 s each on 16 vCPUs (AMD EPYC, Intel Xeon).", "optB88-vdW single point, with a search for lower electronic states, 13 runs (126 to 187 atoms): 406 to 1,269 s each on 16 vCPUs (AMD EPYC, Intel Xeon).", "rev-vdW-DF2 single point of a molecule in the DFT code, with a search for lower electronic states (40 atoms): 41 s on 16 vCPUs (AMD EPYC).", "optB88-vdW single point of a molecule in the DFT code, with a search for lower electronic states (40 atoms): 54 s on 16 vCPUs (Intel Xeon)."]}